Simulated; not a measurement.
{"material": "amorphous Dy₀.₉Si₀.₁O₁.₅₅ on GaN", "family": "amorphous insulators on GaN and silicon carbide", "design": {"channel": "GaN", "host": "Dy", "guest": "Si", "share": 0.1, "nitrogen": 0}, "what": "one periodic stack of amorphous Dy₀.₉Si₀.₁O₁.₅₅ and GaN(0001), with two interfaces", "formula": "Dy36Ga120H18N120O71Si4", "method": "Quenched from the melt with the learned potential PET-MAD, and partly relaxed in r²SCAN (our DFT code) with the channel's inner planes held. The barriers use this stack's line-up, HSE06 edges for the channel, and dielectric-dependent PBE0 edges for the vibrating glass. The channel is two mirrored halves, whose backs are capped with hydrogen and face each other across a gap.", "check_against_measurements": {"summary": "Barriers for holes were compared with 18 photoemission values from three groups, mostly of simple oxides on GaN. A change of insulator within one group's values was 0.63 eV off, against 1.03 eV for predicting no change, but among the metal oxides alone it was hardly better than predicting no change. Barriers for electrons failed the same check (1.6 eV off, no better than no change), and oxynitrides, the interface's own dipole and the other properties are unchecked.", "properties": {"barrier for holes": {"bar": "missed, with an error in a change of 0.63 eV, where 0.5 was allowed and predicting no change gives 1.03", "least_change_taken_as_resolved": "0.65 eV"}}, "failed": {"barrier for electrons": "an error in a change of 1.63 eV, against a bar of 0.50 and 1.60 for predicting no change"}}, "known_limit": "Against 12 measured cases on GaN and SiC, ten of this method's conduction edges were within about 0.8 eV, as often high as low. MgO's was about 3 eV too low, and that of an oxide of Al and Ti 1.5 eV too high. So a change in the barrier for electrons between insulators was no better than predicting none. Where our DFT code holds a lanthanide's 4f shell in the core, it uses pslibrary's PAW files with an added f projector. That projector was set by agreement with VASP, so a repeat in VASP isn't wholly independent.", "caveats": ["The learned potential treated Dy as Y. DFT has Dy with its 4f shell in the core, so the edges leave out any 4f levels.", "By our own rule, a cell is partly crystallised if its cations' strongest Bragg peak is over half a perfect crystal's. Glassy ones have 0.15 to 0.4 of it, and some lie between.", "The hybrid's gaps of these glasses can miss those of real films by about 2 eV either way. Silica's is 9.9 eV against a measured 8.9 (Afanas'ev and Stesmans, 2000), and MgO's barriers on GaN are 2.3 eV for holes and 0.1 for electrons, against a measured 1.2 and 2.8 (Supardan and colleagues, 2019)."], "quench_ps": 13.8, "partly_crystallised": false, "strongest_bragg_peak_of_the_cations": 0.322, "barriers_ev": {"electrons": 1.454, "holes": 1.018}, "r2scan_gap_at_one_k_point_ev": 2.346, "largest_force_left_ev_angstrom": 0.085, "structure_from_learned_potential": {"lattice_angstrom": [[9.567, 5.524, 0.0], [-9.567, 5.524, 0.0], [0.0, 0.0, 46.313]], "sites_fractional": [["Ga", 0.9992, 0.4991, 0.6099], ["Ga", 0.1663, 0.8394, 0.6079], ["Ga", 0.0073, 0.0096, 0.6077], ["Ga", 0.1643, 0.3386, 0.6045], ["Ga", 0.3373, 0.6695, 0.5974], ["Ga", 0.3373, 0.1659, 0.6045], ["Ga", 0.4942, 0.4922, 0.6062], ["Ga", 0.6664, 0.83, 0.6022], ["Ga", 0.4988, 0.0007, 0.6066], ["Ga", 0.6697, 0.339, 0.6073], ["Ga", 0.8329, 0.6694, 0.6085], ["Ga", 0.8324, 0.162, 0.6037], ["N", 0.1657, 0.6666, 0.5945], ["N", 0.3322, 0.9965, 0.5916], ["N", 0.1719, 0.1741, 0.5917], ["N", 0.3337, 0.5014, 0.5905], ["N", 0.5005, 0.8382, 0.5899], ["N", 0.5034, 0.3332, 0.5912], ["N", 0.6643, 0.6592, 0.5919], ["N", 0.8365, 0.9967, 0.5908], ["N", 0.6661, 0.1686, 0.5927], ["N", 0.8389, 0.5053, 0.5939], ["N", 0.9992, 0.8361, 0.5934], ["N", 0.9962, 0.3366, 0.5919], ["Ga", 0.1637, 0.6664, 0.5499], ["Ga", 0.3331, 0.9992, 0.5498], ["Ga", 0.167, 0.1668, 0.5498], ["Ga", 0.3338, 0.4983, 0.5484], ["Ga", 0.5016, 0.8361, 0.548], ["Ga", 0.5009, 0.3333, 0.5497], ["Ga", 0.6668, 0.6645, 0.5499], ["Ga", 0.835, 0.9999, 0.5492], ["Ga", 0.6663, 0.1674, 0.5502], ["Ga", 0.834, 0.5008, 0.551], ["Ga", 0.9991, 0.8338, 0.5509], ["Ga", 0.9993, 0.3345, 0.5498], ["N", 0.0, 0.5, 0.5359], ["N", 0.1667, 0.8333, 0.5359], ["N", 0.0, 0.0, 0.5359], ["N", 0.1667, 0.3333, 0.5359], ["N", 0.3333, 0.6667, 0.5359], ["N", 0.3333, 0.1667, 0.5359], ["N", 0.5, 0.5, 0.5359], ["N", 0.6667, 0.8333, 0.5359], ["N", 0.5, 0.0, 0.5359], ["N", 0.6667, 0.3333, 0.5359], ["N", 0.8333, 0.6667, 0.5359], ["N", 0.8333, 0.1667, 0.5359], ["Ga", 0.0, 0.5, 0.4937], ["Ga", 0.1667, 0.8333, 0.4937], ["Ga", 0.0, 0.0, 0.4937], ["Ga", 0.1667, 0.3333, 0.4937], ["Ga", 0.3333, 0.6667, 0.4937], ["Ga", 0.3333, 0.1667, 0.4937], ["Ga", 0.5, 0.5, 0.4937], ["Ga", 0.6667, 0.8333, 0.4937], ["Ga", 0.5, 0.0, 0.4937], ["Ga", 0.6667, 0.3333, 0.4937], ["Ga", 0.8333, 0.6667, 0.4937], ["Ga", 0.8333, 0.1667, 0.4937], ["N", 0.1667, 0.6667, 0.4798], ["N", 0.3333, 1.0, 0.4798], ["N", 0.1667, 0.1667, 0.4798], ["N", 0.3333, 0.5, 0.4798], ["N", 0.5, 0.8333, 0.4798], ["N", 0.5, 0.3333, 0.4798], ["N", 0.6667, 0.6667, 0.4798], ["N", 0.8333, 1.0, 0.4798], ["N", 0.6667, 0.1667, 0.4798], ["N", 0.8333, 0.5, 0.4798], ["N", 0.0, 0.8333, 0.4798], ["N", 1.0, 0.3333, 0.4798], ["Ga", 0.1667, 0.6667, 0.4376], ["Ga", 0.3333, 1.0, 0.4376], ["Ga", 0.1667, 0.1667, 0.4376], ["Ga", 0.3333, 0.5, 0.4376], ["Ga", 0.5, 0.8333, 0.4376], ["Ga", 0.5, 0.3333, 0.4376], ["Ga", 0.6667, 0.6667, 0.4376], ["Ga", 0.8333, 1.0, 0.4376], ["Ga", 0.6667, 0.1667, 0.4376], ["Ga", 0.8333, 0.5, 0.4376], ["Ga", 0.0, 0.8333, 0.4376], ["Ga", 1.0, 0.3333, 0.4376], ["N", 0.0, 0.5, 0.4238], ["N", 0.1667, 0.8333, 0.4238], ["N", 0.0, 0.0, 0.4238], ["N", 0.1667, 0.3333, 0.4238], ["N", 0.3333, 0.6667, 0.4238], ["N", 0.3333, 0.1667, 0.4238], ["N", 0.5, 0.5, 0.4238], ["N", 0.6667, 0.8333, 0.4238], ["N", 0.5, 0.0, 0.4238], ["N", 0.6667, 0.3333, 0.4238], ["N", 0.8333, 0.6667, 0.4238], ["N", 0.8333, 0.1667, 0.4238], ["Ga", 0.0, 0.5, 0.3815], ["Ga", 0.1667, 0.8333, 0.3815], ["Ga", 0.0, 0.0, 0.3815], ["Ga", 0.1667, 0.3333, 0.3815], ["Ga", 0.3333, 0.6667, 0.3815], ["Ga", 0.3333, 0.1667, 0.3815], ["Ga", 0.5, 0.5, 0.3815], ["Ga", 0.6667, 0.8333, 0.3815], ["Ga", 0.5, 0.0, 0.3815], ["Ga", 0.6667, 0.3333, 0.3815], ["Ga", 0.8333, 0.6667, 0.3815], ["Ga", 0.8333, 0.1667, 0.3815], ["N", 0.1667, 0.6667, 0.3677], ["N", 0.3333, 1.0, 0.3677], ["N", 0.1667, 0.1667, 0.3677], ["N", 0.3333, 0.5, 0.3677], ["N", 0.5, 0.8333, 0.3677], ["N", 0.5, 0.3333, 0.3677], ["N", 0.6667, 0.6667, 0.3677], ["N", 0.8333, 1.0, 0.3677], ["N", 0.6667, 0.1667, 0.3677], ["N", 0.8333, 0.5, 0.3677], ["N", 0.0, 0.8333, 0.3677], ["N", 1.0, 0.3333, 0.3677], ["H", 0.3333, 1.0, 0.3457], ["H", 0.1667, 0.1667, 0.3457], ["H", 0.3333, 0.5, 0.3457], ["H", 0.5, 0.8333, 0.3457], ["H", 0.6667, 0.6667, 0.3457], ["H", 0.6667, 0.1667, 0.3457], ["H", 0.8333, 0.5, 0.3457], ["H", 0.0, 0.8333, 0.3457], ["H", 1.0, 0.3333, 0.3457], ["Ga", 0.0006, 0.4985, 0.9972], ["Ga", 0.1682, 0.8421, 0.0007], ["Ga", 0.9973, 0.0029, 0.9991], ["Ga", 0.1683, 0.3347, 0.0012], ["Ga", 0.332, 0.6686, 0.0038], ["Ga", 0.3448, 0.171, 0.9989], ["Ga", 0.4983, 0.5006, 0.0032], ["Ga", 0.6605, 0.8314, 0.9973], ["Ga", 0.496, 0.9949, 0.0014], ["Ga", 0.6711, 0.3401, 0.0033], ["Ga", 0.8367, 0.6692, 0.999], ["Ga", 0.8255, 0.1661, 0.9961], ["N", 0.1633, 0.6692, 0.0132], ["N", 0.3346, 0.0027, 0.0149], ["N", 0.1708, 0.1678, 0.0123], ["N", 0.3311, 0.4995, 0.0159], ["N", 0.5009, 0.8322, 0.0152], ["N", 0.5012, 0.3367, 0.0154], ["N", 0.6684, 0.6688, 0.0129], ["N", 0.8281, 0.0011, 0.0118], ["N", 0.6644, 0.1663, 0.0137], ["N", 0.8417, 0.5067, 0.0142], ["N", 0.9981, 0.8374, 0.0138], ["N", 0.9972, 0.3303, 0.0121], ["Ga", 0.1649, 0.6666, 0.0558], ["Ga", 0.3336, 0.0005, 0.0564], ["Ga", 0.1675, 0.1663, 0.0553], ["Ga", 0.3328, 0.4995, 0.0573], ["Ga", 0.5013, 0.8337, 0.0567], ["Ga", 0.4995, 0.3329, 0.0569], ["Ga", 0.668, 0.6681, 0.0556], ["Ga", 0.8323, 0.0004, 0.0547], ["Ga", 0.6671, 0.1661, 0.0559], ["Ga", 0.8356, 0.502, 0.0561], ["Ga", 0.9994, 0.8339, 0.0558], ["Ga", 0.9986, 0.3327, 0.0551], ["N", 0.0, 0.5, 0.0699], ["N", 0.1667, 0.8333, 0.0699], ["N", 0.0, 0.0, 0.0699], ["N", 0.1667, 0.3333, 0.0699], ["N", 0.3333, 0.6667, 0.0699], ["N", 0.3333, 0.1667, 0.0699], ["N", 0.5, 0.5, 0.0699], ["N", 0.6667, 0.8333, 0.0699], ["N", 0.5, 0.0, 0.0699], ["N", 0.6667, 0.3333, 0.0699], ["N", 0.8333, 0.6667, 0.0699], ["N", 0.8333, 0.1667, 0.0699], ["Ga", 0.0, 0.5, 0.1122], ["Ga", 0.1667, 0.8333, 0.1122], ["Ga", 0.0, 0.0, 0.1122], ["Ga", 0.1667, 0.3333, 0.1122], ["Ga", 0.3333, 0.6667, 0.1122], ["Ga", 0.3333, 0.1667, 0.1122], ["Ga", 0.5, 0.5, 0.1122], ["Ga", 0.6667, 0.8333, 0.1122], ["Ga", 0.5, 0.0, 0.1122], ["Ga", 0.6667, 0.3333, 0.1122], ["Ga", 0.8333, 0.6667, 0.1122], ["Ga", 0.8333, 0.1667, 0.1122], ["N", 0.1667, 0.6667, 0.126], ["N", 0.3333, 1.0, 0.126], ["N", 0.1667, 0.1667, 0.126], ["N", 0.3333, 0.5, 0.126], ["N", 0.5, 0.8333, 0.126], ["N", 0.5, 0.3333, 0.126], ["N", 0.6667, 0.6667, 0.126], ["N", 0.8333, 1.0, 0.126], ["N", 0.6667, 0.1667, 0.126], ["N", 0.8333, 0.5, 0.126], ["N", 0.0, 0.8333, 0.126], ["N", 1.0, 0.3333, 0.126], ["Ga", 0.1667, 0.6667, 0.1682], ["Ga", 0.3333, 1.0, 0.1682], ["Ga", 0.1667, 0.1667, 0.1682], ["Ga", 0.3333, 0.5, 0.1682], ["Ga", 0.5, 0.8333, 0.1682], ["Ga", 0.5, 0.3333, 0.1682], ["Ga", 0.6667, 0.6667, 0.1682], ["Ga", 0.8333, 1.0, 0.1682], ["Ga", 0.6667, 0.1667, 0.1682], ["Ga", 0.8333, 0.5, 0.1682], ["Ga", 0.0, 0.8333, 0.1682], ["Ga", 1.0, 0.3333, 0.1682], ["N", 0.0, 0.5, 0.1821], ["N", 0.1667, 0.8333, 0.1821], ["N", 0.0, 0.0, 0.1821], ["N", 0.1667, 0.3333, 0.1821], ["N", 0.3333, 0.6667, 0.1821], ["N", 0.3333, 0.1667, 0.1821], ["N", 0.5, 0.5, 0.1821], ["N", 0.6667, 0.8333, 0.1821], ["N", 0.5, 0.0, 0.1821], ["N", 0.6667, 0.3333, 0.1821], ["N", 0.8333, 0.6667, 0.1821], ["N", 0.8333, 0.1667, 0.1821], ["Ga", 0.0, 0.5, 0.2243], ["Ga", 0.1667, 0.8333, 0.2243], ["Ga", 0.0, 0.0, 0.2243], ["Ga", 0.1667, 0.3333, 0.2243], ["Ga", 0.3333, 0.6667, 0.2243], ["Ga", 0.3333, 0.1667, 0.2243], ["Ga", 0.5, 0.5, 0.2243], ["Ga", 0.6667, 0.8333, 0.2243], ["Ga", 0.5, 0.0, 0.2243], ["Ga", 0.6667, 0.3333, 0.2243], ["Ga", 0.8333, 0.6667, 0.2243], ["Ga", 0.8333, 0.1667, 0.2243], ["N", 0.1667, 0.6667, 0.2381], ["N", 0.3333, 1.0, 0.2381], ["N", 0.1667, 0.1667, 0.2381], ["N", 0.3333, 0.5, 0.2381], ["N", 0.5, 0.8333, 0.2381], ["N", 0.5, 0.3333, 0.2381], ["N", 0.6667, 0.6667, 0.2381], ["N", 0.8333, 1.0, 0.2381], ["N", 0.6667, 0.1667, 0.2381], ["N", 0.8333, 0.5, 0.2381], ["N", 0.0, 0.8333, 0.2381], ["N", 1.0, 0.3333, 0.2381], ["H", 0.3333, 1.0, 0.2602], ["H", 0.1667, 0.1667, 0.2602], ["H", 0.3333, 0.5, 0.2602], ["H", 0.5, 0.8333, 0.2602], ["H", 0.6667, 0.6667, 0.2602], ["H", 0.6667, 0.1667, 0.2602], ["H", 0.8333, 0.5, 0.2602], ["H", 0.0, 0.8333, 0.2602], ["H", 1.0, 0.3333, 0.2602], ["Dy", 0.2379, 0.592, 0.881], ["Dy", 0.859, 0.4534, 0.7824], ["O", 0.6799, 0.3594, 0.6472], ["O", 0.0161, 0.6729, 0.7745], ["O", 0.9953, 0.0173, 0.9591], ["O", 0.6969, 0.5332, 0.776], ["O", 0.7254, 0.6597, 0.9035], ["O", 0.417, 0.2882, 0.6988], ["Si", 0.4381, 0.7736, 0.7179], ["O", 0.292, 0.7764, 0.7192], ["O", 0.3223, 0.9923, 0.8373], ["Dy", 0.5596, 0.6298, 0.871], ["O", 0.7337, 0.8493, 0.7821], ["Dy", 0.8248, 0.5099, 0.6812], ["O", 0.6366, 0.3382, 0.9079], ["O", 0.8647, 0.1221, 0.8457], ["Dy", 0.6448, 0.4954, 0.9368], ["O", 0.3687, 0.8467, 0.7902], ["O", 0.4467, 0.2512, 0.8148], ["O", 0.8827, 0.526, 0.8287], ["O", 0.1963, 0.3714, 0.9599], ["Si", 0.3418, 0.5144, 0.9505], ["Dy", 0.5109, 0.7663, 0.7948], ["Si", 0.241, 0.2348, 0.8822], ["O", 0.0207, 0.0764, 0.7902], ["O", 0.4647, 0.5955, 0.8242], ["O", 0.3411, 0.6496, 0.9645], ["Dy", 0.7349, 0.8581, 0.7345], ["O", 0.3183, 0.2335, 0.7516], ["O", 0.7437, 0.2033, 0.6871], ["Dy", 0.1848, 0.0577, 0.9366], ["O", 0.8417, 0.6731, 0.9582], ["O", 0.4258, 0.6942, 0.6872], ["O", 0.2396, 0.7383, 0.9127], ["O", 0.8227, 0.6753, 0.6492], ["O", 0.7741, 0.3981, 0.7298], ["O", 0.1751, 0.9457, 0.7798], ["O", 0.3573, 0.1608, 0.6434], ["Dy", 0.8207, 0.8544, 0.9319], ["Dy", 0.2179, 0.1046, 0.8117], ["Dy", 0.2629, 0.9077, 0.8807], ["O", 0.6577, 0.1991, 0.849], ["O", 0.8471, 0.0889, 0.7444], ["Dy", 0.5061, 0.0742, 0.807], ["O", 0.9497, 0.3379, 0.8033], ["Dy", 0.1301, 0.8197, 0.7397], ["O", 0.6889, 0.1997, 0.779], ["O", 0.615, 0.9618, 0.8191], ["O", 0.8108, 0.1831, 0.9558], ["O", 0.1648, 0.705, 0.8558], ["Dy", 0.6933, 0.1612, 0.7328], ["Dy", 0.0672, 0.1167, 0.7413], ["O", 0.2002, 0.0315, 0.7121], ["Dy", 0.9798, 0.8661, 0.675], ["Dy", 0.0443, 0.6897, 0.9362], ["O", 0.307, 0.1335, 0.8926], ["Dy", 0.0034, 0.3074, 0.9317], ["O", 0.6433, 0.491, 0.8538], ["O", 0.0448, 0.8552, 0.9027], ["O", 0.8443, 0.1317, 0.6419], ["O", 0.4881, 0.9715, 0.9623], ["Dy", 0.5949, 0.6417, 0.6692], ["O", 0.0537, 0.04, 0.6464], ["O", 0.479, 0.137, 0.7261], ["Dy", 0.5248, 0.2696, 0.8688], ["O", 0.1567, 0.167, 0.8524], ["Dy", 0.5239, 0.1796, 0.6702], ["O", 0.1549, 0.3587, 0.6435], ["Dy", 0.8337, 0.1056, 0.7965], ["O", 0.4756, 0.7706, 0.8787], ["O", 0.6823, 0.5711, 0.7035], ["O", 0.1615, 0.867, 0.9614], ["Si", 0.347, 0.1635, 0.7236], ["O", 0.4523, 0.4618, 0.6448], ["Dy", 0.5965, 0.4242, 0.7365], ["O", 0.7648, 0.7817, 0.8481], ["O", 0.0126, 0.4956, 0.9569], ["O", 0.3762, 0.3856, 0.8761], ["O", 0.0226, 0.4135, 0.8896], ["O", 0.0231, 0.6996, 0.6977], ["Dy", 0.9183, 0.8303, 0.789], ["O", 0.6778, 0.3618, 0.9648], ["Dy", 0.9714, 0.2895, 0.6713], ["Dy", 0.8698, 0.6677, 0.8603], ["O", 0.5781, 0.9326, 0.7148], ["O", 0.9485, 0.8797, 0.74], ["O", 0.7894, 0.9696, 0.8975], ["O", 0.4711, 0.4956, 0.9624], ["O", 0.6189, 0.8018, 0.6396], ["Dy", 0.5949, 0.171, 0.9399], ["O", 0.3654, 0.5581, 0.917], ["O", 0.5059, 0.9993, 0.6466], ["O", 0.4989, 0.0176, 0.9009], ["O", 0.0054, 0.5033, 0.6529], ["O", 0.4898, 0.7135, 0.7447], ["Dy", 0.2511, 0.2556, 0.6655], ["O", 0.6437, 0.8167, 0.9573], ["O", 0.0255, 0.8632, 0.8323], ["O", 0.3765, 0.1743, 0.9596], ["O", 0.0925, 0.233, 0.7002], ["Dy", 0.9382, 0.9926, 0.8628], ["Dy", 0.5573, 0.4721, 0.8121], ["Dy", 0.1726, 0.7823, 0.8119], ["O", 0.1566, 0.8297, 0.6473], ["Dy", 0.8923, 0.3418, 0.8477], ["O", 0.1259, 0.2047, 0.9075], ["Dy", 0.1931, 0.6988, 0.6735], ["Dy", 0.4612, 0.819, 0.9296], ["O", 0.7828, 0.867, 0.6882], ["Dy", 0.6739, 0.9755, 0.6682], ["Dy", 0.6417, 0.9955, 0.8667]]}, "structure_after_r2scan": {"lattice_angstrom": [[9.567, 5.524, 0.0], [-9.567, 5.524, 0.0], [0.0, 0.0, 46.313]], "sites_fractional": [["Ga", 0.999, 0.4983, 0.61], ["Ga", 0.1659, 0.8385, 0.6081], ["Ga", 0.0065, 0.0078, 0.6081], ["Ga", 0.164, 0.3378, 0.6049], ["Ga", 0.3377, 0.6692, 0.5978], ["Ga", 0.3373, 0.1653, 0.6047], ["Ga", 0.4933, 0.4912, 0.6065], ["Ga", 0.666, 0.8291, 0.6026], ["Ga", 0.4984, 0.0004, 0.6068], ["Ga", 0.6691, 0.3381, 0.6075], ["Ga", 0.8321, 0.6685, 0.6088], ["Ga", 0.8319, 0.1609, 0.6041], ["N", 0.1655, 0.666, 0.5944], ["N", 0.3319, 0.9959, 0.5916], ["N", 0.1713, 0.1728, 0.592], ["N", 0.333, 0.5006, 0.5907], ["N", 0.5008, 0.838, 0.5901], ["N", 0.5031, 0.3328, 0.5913], ["N", 0.6638, 0.6584, 0.5921], ["N", 0.8363, 0.996, 0.591], ["N", 0.6661, 0.1683, 0.5927], ["N", 0.8386, 0.5047, 0.5941], ["N", 0.9987, 0.8351, 0.5935], ["N", 0.9958, 0.3356, 0.5921], ["Ga", 0.1637, 0.6664, 0.5501], ["Ga", 0.3331, 0.9992, 0.55], ["Ga", 0.167, 0.1668, 0.5501], ["Ga", 0.3337, 0.4982, 0.5487], ["Ga", 0.5017, 0.8362, 0.5483], ["Ga", 0.5009, 0.3333, 0.5499], ["Ga", 0.6668, 0.6643, 0.5502], ["Ga", 0.8351, 0.9998, 0.5495], ["Ga", 0.6662, 0.1675, 0.5504], ["Ga", 0.834, 0.5009, 0.5512], ["Ga", 0.9989, 0.8337, 0.5511], ["Ga", 0.9992, 0.3343, 0.55], ["N", 0.0, 0.5, 0.5359], ["N", 0.1667, 0.8333, 0.5359], ["N", 0.0, 0.0, 0.5359], ["N", 0.1667, 0.3333, 0.5359], ["N", 0.3333, 0.6667, 0.5359], ["N", 0.3333, 0.1667, 0.5359], ["N", 0.5, 0.5, 0.5359], ["N", 0.6667, 0.8333, 0.5359], ["N", 0.5, 0.0, 0.5359], ["N", 0.6667, 0.3333, 0.5359], ["N", 0.8333, 0.6667, 0.5359], ["N", 0.8333, 0.1667, 0.5359], ["Ga", 0.0, 0.5, 0.4937], ["Ga", 0.1667, 0.8333, 0.4937], ["Ga", 0.0, 0.0, 0.4937], ["Ga", 0.1667, 0.3333, 0.4937], ["Ga", 0.3333, 0.6667, 0.4937], ["Ga", 0.3333, 0.1667, 0.4937], ["Ga", 0.5, 0.5, 0.4937], ["Ga", 0.6667, 0.8333, 0.4937], ["Ga", 0.5, 0.0, 0.4937], ["Ga", 0.6667, 0.3333, 0.4937], ["Ga", 0.8333, 0.6667, 0.4937], ["Ga", 0.8333, 0.1667, 0.4937], ["N", 0.1667, 0.6667, 0.4798], ["N", 0.3333, 1.0, 0.4798], ["N", 0.1667, 0.1667, 0.4798], ["N", 0.3333, 0.5, 0.4798], ["N", 0.5, 0.8333, 0.4798], ["N", 0.5, 0.3333, 0.4798], ["N", 0.6667, 0.6667, 0.4798], ["N", 0.8333, 1.0, 0.4798], ["N", 0.6667, 0.1667, 0.4798], ["N", 0.8333, 0.5, 0.4798], ["N", 0.0, 0.8333, 0.4798], ["N", 1.0, 0.3333, 0.4798], ["Ga", 0.1667, 0.6667, 0.4376], ["Ga", 0.3333, 1.0, 0.4376], ["Ga", 0.1667, 0.1667, 0.4376], ["Ga", 0.3333, 0.5, 0.4376], ["Ga", 0.5, 0.8333, 0.4376], ["Ga", 0.5, 0.3333, 0.4376], ["Ga", 0.6667, 0.6667, 0.4376], ["Ga", 0.8333, 1.0, 0.4376], ["Ga", 0.6667, 0.1667, 0.4376], ["Ga", 0.8333, 0.5, 0.4376], ["Ga", 0.0, 0.8333, 0.4376], ["Ga", 1.0, 0.3333, 0.4376], ["N", 0.0, 0.5, 0.4238], ["N", 0.1667, 0.8333, 0.4238], ["N", 0.0, 0.0, 0.4238], ["N", 0.1667, 0.3333, 0.4238], ["N", 0.3333, 0.6667, 0.4238], ["N", 0.3333, 0.1667, 0.4238], ["N", 0.5, 0.5, 0.4238], ["N", 0.6667, 0.8333, 0.4238], ["N", 0.5, 0.0, 0.4238], ["N", 0.6667, 0.3333, 0.4238], ["N", 0.8333, 0.6667, 0.4238], ["N", 0.8333, 0.1667, 0.4238], ["Ga", 0.0, 0.5, 0.3815], ["Ga", 0.1667, 0.8333, 0.3815], ["Ga", 0.0, 0.0, 0.3815], ["Ga", 0.1667, 0.3333, 0.3815], ["Ga", 0.3333, 0.6667, 0.3815], ["Ga", 0.3333, 0.1667, 0.3815], ["Ga", 0.5, 0.5, 0.3815], ["Ga", 0.6667, 0.8333, 0.3815], ["Ga", 0.5, 0.0, 0.3815], ["Ga", 0.6667, 0.3333, 0.3815], ["Ga", 0.8333, 0.6667, 0.3815], ["Ga", 0.8333, 0.1667, 0.3815], ["N", 0.1667, 0.6667, 0.3677], ["N", 0.3333, 1.0, 0.3677], ["N", 0.1667, 0.1667, 0.3677], ["N", 0.3333, 0.5, 0.3677], ["N", 0.5, 0.8333, 0.3677], ["N", 0.5, 0.3333, 0.3677], ["N", 0.6667, 0.6667, 0.3677], ["N", 0.8333, 1.0, 0.3677], ["N", 0.6667, 0.1667, 0.3677], ["N", 0.8333, 0.5, 0.3677], ["N", 0.0, 0.8333, 0.3677], ["N", 1.0, 0.3333, 0.3677], ["H", 0.3333, 1.0, 0.3457], ["H", 0.1667, 0.1667, 0.3457], ["H", 0.3333, 0.5, 0.3457], ["H", 0.5, 0.8333, 0.3457], ["H", 0.6667, 0.6667, 0.3457], ["H", 0.6667, 0.1667, 0.3457], ["H", 0.8333, 0.5, 0.3457], ["H", 0.0, 0.8333, 0.3457], ["H", 1.0, 0.3333, 0.3457], ["Ga", 0.0005, 0.4972, 0.9973], ["Ga", 0.1675, 0.8401, 0.0006], ["Ga", 0.9968, 0.0014, 0.999], ["Ga", 0.1684, 0.3338, 0.0012], ["Ga", 0.3322, 0.6676, 0.0035], ["Ga", 0.3447, 0.1694, 0.9987], ["Ga", 0.4981, 0.4992, 0.0033], ["Ga", 0.6606, 0.8298, 0.9973], ["Ga", 0.4954, 0.993, 0.0009], ["Ga", 0.6707, 0.3386, 0.0029], ["Ga", 0.836, 0.6673, 0.9989], ["Ga", 0.8248, 0.1645, 0.9961], ["N", 0.1637, 0.668, 0.0132], ["N", 0.3343, 0.0011, 0.0148], ["N", 0.1708, 0.1668, 0.0122], ["N", 0.3312, 0.4988, 0.0158], ["N", 0.501, 0.831, 0.015], ["N", 0.5012, 0.3354, 0.0153], ["N", 0.6682, 0.6673, 0.013], ["N", 0.828, 0.9999, 0.0118], ["N", 0.6638, 0.165, 0.0136], ["N", 0.8412, 0.5051, 0.0141], ["N", 0.9975, 0.8359, 0.0138], ["N", 0.9971, 0.329, 0.0121], ["Ga", 0.165, 0.6666, 0.0557], ["Ga", 0.3336, 0.0003, 0.0563], ["Ga", 0.1675, 0.1661, 0.0552], ["Ga", 0.3328, 0.4995, 0.0573], ["Ga", 0.5013, 0.8337, 0.0565], ["Ga", 0.4995, 0.3327, 0.0568], ["Ga", 0.668, 0.668, 0.0556], ["Ga", 0.8321, 0.0003, 0.0547], ["Ga", 0.6668, 0.1659, 0.0557], ["Ga", 0.8355, 0.5018, 0.0559], ["Ga", 0.9992, 0.8336, 0.0557], ["Ga", 0.9985, 0.3324, 0.0551], ["N", 0.0, 0.5, 0.0699], ["N", 0.1667, 0.8333, 0.0699], ["N", 0.0, 0.0, 0.0699], ["N", 0.1667, 0.3333, 0.0699], ["N", 0.3333, 0.6667, 0.0699], ["N", 0.3333, 0.1667, 0.0699], ["N", 0.5, 0.5, 0.0699], ["N", 0.6667, 0.8333, 0.0699], ["N", 0.5, 0.0, 0.0699], ["N", 0.6667, 0.3333, 0.0699], ["N", 0.8333, 0.6667, 0.0699], ["N", 0.8333, 0.1667, 0.0699], ["Ga", 0.0, 0.5, 0.1122], ["Ga", 0.1667, 0.8333, 0.1122], ["Ga", 0.0, 0.0, 0.1122], ["Ga", 0.1667, 0.3333, 0.1122], ["Ga", 0.3333, 0.6667, 0.1122], ["Ga", 0.3333, 0.1667, 0.1122], ["Ga", 0.5, 0.5, 0.1122], ["Ga", 0.6667, 0.8333, 0.1122], ["Ga", 0.5, 0.0, 0.1122], ["Ga", 0.6667, 0.3333, 0.1122], ["Ga", 0.8333, 0.6667, 0.1122], ["Ga", 0.8333, 0.1667, 0.1122], ["N", 0.1667, 0.6667, 0.126], ["N", 0.3333, 1.0, 0.126], ["N", 0.1667, 0.1667, 0.126], ["N", 0.3333, 0.5, 0.126], ["N", 0.5, 0.8333, 0.126], ["N", 0.5, 0.3333, 0.126], ["N", 0.6667, 0.6667, 0.126], ["N", 0.8333, 1.0, 0.126], ["N", 0.6667, 0.1667, 0.126], ["N", 0.8333, 0.5, 0.126], ["N", 0.0, 0.8333, 0.126], ["N", 1.0, 0.3333, 0.126], ["Ga", 0.1667, 0.6667, 0.1682], ["Ga", 0.3333, 1.0, 0.1682], ["Ga", 0.1667, 0.1667, 0.1682], ["Ga", 0.3333, 0.5, 0.1682], ["Ga", 0.5, 0.8333, 0.1682], ["Ga", 0.5, 0.3333, 0.1682], ["Ga", 0.6667, 0.6667, 0.1682], ["Ga", 0.8333, 1.0, 0.1682], ["Ga", 0.6667, 0.1667, 0.1682], ["Ga", 0.8333, 0.5, 0.1682], ["Ga", 0.0, 0.8333, 0.1682], ["Ga", 1.0, 0.3333, 0.1682], ["N", 0.0, 0.5, 0.1821], ["N", 0.1667, 0.8333, 0.1821], ["N", 0.0, 0.0, 0.1821], ["N", 0.1667, 0.3333, 0.1821], ["N", 0.3333, 0.6667, 0.1821], ["N", 0.3333, 0.1667, 0.1821], ["N", 0.5, 0.5, 0.1821], ["N", 0.6667, 0.8333, 0.1821], ["N", 0.5, 0.0, 0.1821], ["N", 0.6667, 0.3333, 0.1821], ["N", 0.8333, 0.6667, 0.1821], ["N", 0.8333, 0.1667, 0.1821], ["Ga", 0.0, 0.5, 0.2243], ["Ga", 0.1667, 0.8333, 0.2243], ["Ga", 0.0, 0.0, 0.2243], ["Ga", 0.1667, 0.3333, 0.2243], ["Ga", 0.3333, 0.6667, 0.2243], ["Ga", 0.3333, 0.1667, 0.2243], ["Ga", 0.5, 0.5, 0.2243], ["Ga", 0.6667, 0.8333, 0.2243], ["Ga", 0.5, 0.0, 0.2243], ["Ga", 0.6667, 0.3333, 0.2243], ["Ga", 0.8333, 0.6667, 0.2243], ["Ga", 0.8333, 0.1667, 0.2243], ["N", 0.1667, 0.6667, 0.2381], ["N", 0.3333, 1.0, 0.2381], ["N", 0.1667, 0.1667, 0.2381], ["N", 0.3333, 0.5, 0.2381], ["N", 0.5, 0.8333, 0.2381], ["N", 0.5, 0.3333, 0.2381], ["N", 0.6667, 0.6667, 0.2381], ["N", 0.8333, 1.0, 0.2381], ["N", 0.6667, 0.1667, 0.2381], ["N", 0.8333, 0.5, 0.2381], ["N", 0.0, 0.8333, 0.2381], ["N", 1.0, 0.3333, 0.2381], ["H", 0.3333, 1.0, 0.2602], ["H", 0.1667, 0.1667, 0.2602], ["H", 0.3333, 0.5, 0.2602], ["H", 0.5, 0.8333, 0.2602], ["H", 0.6667, 0.6667, 0.2602], ["H", 0.6667, 0.1667, 0.2602], ["H", 0.8333, 0.5, 0.2602], ["H", 0.0, 0.8333, 0.2602], ["H", 1.0, 0.3333, 0.2602], ["Dy", 0.2349, 0.5879, 0.8812], ["Dy", 0.8541, 0.4481, 0.7841], ["O", 0.6764, 0.3562, 0.6473], ["O", 0.0089, 0.6678, 0.7752], ["O", 0.9937, 0.0123, 0.9591], ["O", 0.6888, 0.5201, 0.7771], ["O", 0.7272, 0.6534, 0.9027], ["O", 0.411, 0.2849, 0.6989], ["Si", 0.4358, 0.7753, 0.7181], ["O", 0.2885, 0.7759, 0.7193], ["O", 0.3159, 0.9839, 0.8375], ["Dy", 0.5542, 0.6228, 0.8709], ["O", 0.7276, 0.8427, 0.7824], ["Dy", 0.8222, 0.5057, 0.6817], ["O", 0.6323, 0.3339, 0.9073], ["O", 0.8578, 0.1133, 0.8462], ["Dy", 0.6419, 0.4903, 0.9364], ["O", 0.3627, 0.8407, 0.7904], ["O", 0.4384, 0.2419, 0.8159], ["O", 0.8818, 0.5186, 0.8297], ["O", 0.1962, 0.3701, 0.96], ["Si", 0.3425, 0.5118, 0.9504], ["Dy", 0.5054, 0.7607, 0.7951], ["Si", 0.2371, 0.2293, 0.8827], ["O", 0.0138, 0.0672, 0.7908], ["O", 0.4557, 0.5901, 0.8249], ["O", 0.3432, 0.6479, 0.9642], ["Dy", 0.732, 0.8592, 0.7351], ["O", 0.3136, 0.2338, 0.7521], ["O", 0.7433, 0.2041, 0.6871], ["Dy", 0.1829, 0.0523, 0.9366], ["O", 0.839, 0.668, 0.9581], ["O", 0.425, 0.697, 0.6873], ["O", 0.2389, 0.7328, 0.9131], ["O", 0.8211, 0.6734, 0.6495], ["O", 0.7755, 0.397, 0.7297], ["O", 0.1699, 0.9404, 0.7802], ["O", 0.3565, 0.1583, 0.6435], ["Dy", 0.8203, 0.848, 0.9319], ["Dy", 0.2103, 0.095, 0.8132], ["Dy", 0.2606, 0.9024, 0.8812], ["O", 0.6526, 0.1919, 0.8488], ["O", 0.8445, 0.0859, 0.7452], ["Dy", 0.5002, 0.0673, 0.8068], ["O", 0.9456, 0.3299, 0.8043], ["Dy", 0.1259, 0.8155, 0.7405], ["O", 0.6863, 0.1963, 0.7795], ["O", 0.6097, 0.9561, 0.819], ["O", 0.8087, 0.1796, 0.9559], ["O", 0.1613, 0.7004, 0.8566], ["Dy", 0.6948, 0.1619, 0.7333], ["Dy", 0.0654, 0.1118, 0.7422], ["O", 0.2008, 0.0275, 0.7136], ["Dy", 0.9726, 0.8607, 0.676], ["Dy", 0.0421, 0.6852, 0.9359], ["O", 0.3039, 0.1284, 0.8927], ["Dy", 0.0031, 0.3061, 0.9323], ["O", 0.6372, 0.4845, 0.8523], ["O", 0.045, 0.8536, 0.9035], ["O", 0.8419, 0.1294, 0.6422], ["O", 0.4875, 0.9674, 0.962], ["Dy", 0.5901, 0.6389, 0.67], ["O", 0.05, 0.0343, 0.6469], ["O", 0.4835, 0.1469, 0.7276], ["Dy", 0.5194, 0.2635, 0.8682], ["O", 0.1484, 0.1592, 0.8534], ["Dy", 0.522, 0.1785, 0.6707], ["O", 0.1521, 0.3534, 0.6437], ["Dy", 0.828, 0.0993, 0.7971], ["O", 0.4698, 0.7647, 0.8784], ["O", 0.6796, 0.565, 0.7034], ["O", 0.1589, 0.8612, 0.9613], ["Si", 0.3452, 0.164, 0.7244], ["O", 0.4498, 0.4605, 0.6449], ["Dy", 0.5965, 0.418, 0.7367], ["O", 0.7579, 0.7751, 0.8478], ["O", 0.0129, 0.4936, 0.9572], ["O", 0.3728, 0.3791, 0.8759], ["O", 0.0194, 0.4087, 0.8903], ["O", 0.0195, 0.6959, 0.6979], ["Dy", 0.9135, 0.8254, 0.7893], ["O", 0.6768, 0.3583, 0.9644], ["Dy", 0.9691, 0.2865, 0.6717], ["Dy", 0.8624, 0.6603, 0.8602], ["O", 0.575, 0.9351, 0.715], ["O", 0.9448, 0.8766, 0.74], ["O", 0.7798, 0.9574, 0.8975], ["O", 0.4704, 0.4913, 0.9626], ["O", 0.6195, 0.8006, 0.6399], ["Dy", 0.5929, 0.1669, 0.9397], ["O", 0.3684, 0.5547, 0.9169], ["O", 0.5058, 0.9997, 0.6466], ["O", 0.4942, 0.011, 0.9007], ["O", 0.005, 0.5013, 0.6528], ["O", 0.4866, 0.7147, 0.7448], ["Dy", 0.2448, 0.2473, 0.6657], ["O", 0.6443, 0.8123, 0.9573], ["O", 0.0201, 0.857, 0.8327], ["O", 0.3761, 0.1685, 0.9595], ["O", 0.0863, 0.2241, 0.7003], ["Dy", 0.9313, 0.9837, 0.8632], ["Dy", 0.5419, 0.462, 0.8117], ["Dy", 0.1666, 0.7754, 0.8125], ["O", 0.1554, 0.8279, 0.6474], ["Dy", 0.8869, 0.3328, 0.8486], ["O", 0.1258, 0.2029, 0.9085], ["Dy", 0.1891, 0.6966, 0.6738], ["Dy", 0.4627, 0.8156, 0.9293], ["O", 0.7774, 0.8621, 0.6887], ["Dy", 0.6714, 0.9736, 0.6686], ["Dy", 0.6355, 0.9871, 0.8666]]}, "definitions": "The barrier for holes is the channel's valence edge less the insulator's, and that for electrons is the insulator's conduction edge less the channel's. By our own rule, the glass's valence edge passes over one filled level for every 20 anions, which in oxides usually puts it 0.2 to 0.7 eV under the highest, and with nitrogen can put it further. Its conduction edge passes over up to as many empty levels that are spread over fewer than ten atoms.", "run_times": ["r²SCAN and HSE06 on the channel's crystal in our DFT code (4 atoms): 11 s on 16 vCPUs (Intel Xeon).", "melt, quench and vibrations of the glass with PET-MAD, 6 runs (102 atoms): 1,871 to 2,344 s each on 4 vCPUs (AMD EPYC, Intel Xeon).", "r²SCAN relaxation of the glass in our DFT code, 6 runs (102 atoms): 235 to 372 s each on 16 vCPUs (AMD EPYC, Intel Xeon).", "levels of the glass in our DFT code, once with HSE06 and twice with dielectric-dependent PBE0, 6 runs (102 atoms): 291 to 630 s each on 16 vCPUs (AMD EPYC, Intel Xeon).", "melt and quench of the insulator on the channel with PET-MAD, 10 runs (279 atoms): 554 to 1,797 s each on 16 vCPUs (AMD EPYC, Intel Xeon).", "r²SCAN relaxation of the stack in our DFT code, 10 runs (369 atoms): 335 to 1,043 s each on 16 vCPUs (Intel Xeon)."]}